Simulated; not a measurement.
{"formula": "BeSnAsP", "space_group": "I2_12_12_1", "property": "point defect", "of": {"defect": "As on P's site"}, "method": {"name": "DD-RSH-CAM supercell at one k-point, with the atoms held where r²SCAN left them after a search in PBEsol, and corrected for its size", "program": "VASP 6.6.1, with our DFT code for the band gap and the permittivities, and pydefect 0.10.1 for the correction"}, "notes": ["Charges from +2 to −2 were calculated, in a supercell of 48 atoms whose images lie 10.3 Å apart. There, at one mean-value k-point, away from Γ, VASP relaxed 15 defect structures with PBEsol, and then, with r²SCAN, the best at each charge that the defect held. A relaxation stops, often at its first step in the second functional, once it is predicted to gain under 4 meV more in the first or 8 meV in the second, and that gain is counted. One that runs out of steps may have up to 50 meV left. The size correction (after Kumagai and Oba) uses a static permittivity of 12.4 to 12.6 by axis.", "An electron that might trap itself beside it wasn't sought. Only the nearest neighbours are listed, so longer bonds may be left out."], "values": {"host_band_gap_eV": 1.4, "stable_charges": [0], "transition_levels": []}, "structure": {"cell": {"a": 5.509, "b": 5.508, "c": 11.087}, "sites": [["Be", "4c", 0, 0.25, 0.1321], ["Sn", "4c", 0, 0.25, 0.6268], ["As", "4b", 0.25, 0.443, 0], ["P", "4a", 0.2026, 0, 0.25]], "relaxed_in": "r²SCAN", "starting_structure": "a calculated one from the Open Quantum Materials Database"}, "ground_state": {"method": "r²SCAN", "program": "our DFT code", "energy_above_hull_meV_per_atom": 8, "magnetic_order": "none"}, "notes_on_the_results": {"notes": ["VASP then ran DD-RSH-CAM on one of the defect's structures and on the perfect cell, with the atoms held. Those are the states that were stable in r²SCAN or might become so, and the hybrid hasn't tested any other charge. The valence-band top is the perfect cell's highest level, moved by r²SCAN's step from its k-point to the true top, and the gap of 1.4 eV is DD-RSH-CAM's by our DFT code. These values leave out spin–orbit coupling, which narrows the ground state's gap by 0.04 eV. DD-RSH-CAM's share of exact exchange falls from 100% at short range to 9% at long range, which is the inverse of the crystal's electronic permittivity, and is half way between at 0.4 Å.", "The defect is neutral at every Fermi level, with no level found in the gap. No positive state was found to be stable in the gap. No negative state was found to be stable in the gap.", "Counting from the valence-band top, the study from r²SCAN's energies, in HSE06's gap of 1.4 eV, has no level in the gap.", "At a charge of 0, it has 2 Be at 2.27 Å and 2 Sn at 2.61 Å, where P had 2 Be at 2.20 Å and 2 Sn at 2.54 Å.", "The remaining notes are on the crystal's structure and ground state.", "At its size, the gap in r²SCAN is typically 20 to 40% too narrow, by our tests, and can be under half the real one."], "on_the_method": {"known_error": "This sort of defect wasn't checked systematically, but donors' levels deeper than 0.1 eV were 0.4 eV from measured ones on average, and anion vacancies' 0.2 eV."}}, "run_times": {"this_property": ["Our DFT code, r²SCAN DFPT permittivity and Born charges with their ground state (8 atoms, 128 k-points, 432-point k-mesh for the density and further k-points of its own for the field's response): 2.7 min on 16 vCPUs (AMD EPYC).", "Our DFT code, RPA@r²SCAN dielectric matrix at one q-point with its ground state (8 atoms, 4 k-points, 702 empty bands, 150 eV screening cutoff): 13 s on 16 vCPUs (AMD EPYC).", "Our DFT code, DD-RSH-CAM single point (8 atoms, 5×5×5 k-mesh): 58 s on 16 vCPUs (AMD EPYC).", "Our DFT code, DD-RSH-CAM's screened stand-in single point with band energies (8 atoms, 5×5×5 k-mesh, bands at 4 k-points): 1.8 min on 16 vCPUs (AMD EPYC).", "Our DFT code, r²SCAN single point (8 atoms, 48 k-points): 8 s on 4 vCPUs (AMD EPYC).", "Our DFT code, HSE06 single point with band energies (8 atoms, 5×5×5 k-mesh, bands at 4 k-points): 99 s on 16 vCPUs (AMD EPYC).", "Our DFT code, r²SCAN single point with band energies (8 atoms, 128 k-points, bands at 4 k-points): 10 s on 4 vCPUs (AMD EPYC).", "Our DFT code, r²SCAN DFPT Γ-point phonons, permittivity and Born charges with their ground state (8 atoms, 128 k-points, 432-point k-mesh for the density and further k-points of its own for the field's response): 3.2 min on 16 vCPUs (AMD EPYC).", "pydefect, finite-size charge corrections, 12 runs: 2 to 3 s each on 4 vCPUs (AMD EPYC), summing to 26 s.", "Its runs, timed or not, include those on the perfect crystal, and the semilocal search for the defect's structures."]}}